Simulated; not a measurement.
{"material": "amorphous SiO₂ on 3C-SiC", "family": "amorphous insulators on silicon, germanium and other cubic channels", "design": {"channel": "3C-SiC", "host": "Si", "guest": null, "share": 0.5, "nitrogen": 0}, "what": "one periodic stack of amorphous SiO₂ and 3C-SiC(001), with two interfaces", "formula": "C60O82Si101", "method": "A stack is periodic, with two abrupt interfaces on 3C-SiC(001), and has no native oxide, interlayer, hydrogen or fixed charge. Both of the channel's faces end in Si. The insulator has just enough extra anions to take the electrons of the faces' cut bonds. The insulator was melted and quenched between the faces by the learned potential PET-MAD, with every mass set to 25 u, under restraints that keep the channel whole, its back bonds free of anions, the anions apart and the film unpolarised. Then r²SCAN relaxed it for up to about eight steps at one k-point, with the channel's inner planes held, and lined up the two sides by the potentials at their atoms. The insulator's edges are medians over 6 cells of the glass alone, which PET-MAD quenched and r²SCAN relaxed. They are from PBE0 with 1/ε∞ of exact exchange, in one snapshot of PET-MAD's zero-point and 300 K vibrations. The channel's edges are HSE06's at r²SCAN's lattice, with the valence edge raised as spin–orbit coupling raises r²SCAN's. The code is our DFT code, but for the channel's lattice and spin–orbit shift and the glass's ε∞, which are VASP's.", "check_against_measurements": {"summary": "This method failed its check, against internal photoemission from one group on 12 channels and photoemission from seven groups on silicon. Between channels, a change in the insulator's conduction edge over the channel's valence edge was 0.68 eV off (root mean square), where 0.5 was allowed and predicting no change gives 0.70. A change of insulator was 0.69 eV off for electrons, against 0.64, and 0.87 for holes, against 0.92. Without silica, both were about twice as far off as predicting no change. Against internal photoemission, the conduction edges of insulators other than silica lay 0.5 eV too low on silicon, on average, and 0.5 eV too high on germanium. Barriers for holes were 0.7 eV too high on average, and Al₂O₃'s and HfO₂'s on silicon 0.9 to 2.3 eV too high. Nine of the alloy channels weren't compared, SiGe among them. The channel's gap, which the barrier for electrons subtracts, is unchecked, as are the density, the permittivity and the bonds.", "properties": {}}, "caveats": ["The potential feels no long-range field, and it sets where the ions near the interface end up, and so the interface's dipole. Melting eight pairs again in r²SCAN moved their mean barriers by up to 0.7 eV, and the standard errors leave that out.", "A stack has a gap if r²SCAN gives it over 0.3 eV at its one k-point. The others are averaged in, and the mean is unsound if they are the majority.", "By our own rule, a cell is partly crystallised if its cations' strongest Bragg peak is over half a perfect crystal's. Glassy ones have 0.15 to 0.4 of it, and some lie between.", "The hybrid's gaps of these glasses can miss those of real films by about 2 eV either way. Silica's is 9.9 eV against a measured 8.9 (Afanas'ev and Stesmans, 2000)."], "against_photoemission": "In this design's mean, the insulator's conduction edge over the channel's valence edge is 0.31 eV below one group's measured value, and the barrier for holes is 1.24 eV above what follows from that group's gap of the insulator.", "this_stack": {"electron_barrier_ev": 2.234, "hole_barrier_ev": 5.374, "r2scan_gap_at_one_k_point_ev": 2.133}, "mean_of_all_stacks": {"electron_barrier_ev": 3.473, "hole_barrier_ev": 4.136, "percent_with_a_gap": 100.0}, "partly_crystallised": false, "strongest_bragg_peak_of_the_cations": 0.334, "mean_atom_of_the_channel_faces": {"bonds_to_insulator_anions": 2.05, "bonds_to_insulator_cations": 0.0, "bonds_along_the_face": 0.0, "share_with_under_four_bonds": 0.05}, "largest_force_left_ev_angstrom": 0.058, "quench_ps": 13.8, "structure_from_learned_potential": {"lattice_angstrom": [[8.708, 4.354, 0.0], [-4.354, 8.708, 0.0], [0.0, 0.0, 32.741]], "sites_fractional": [["Si", 0.9693, 0.9805, 0.4012], ["Si", 0.3311, 0.1177, 0.4024], ["Si", 0.2144, 0.4089, 0.3976], ["Si", 0.4966, 0.5014, 0.3963], ["Si", 0.3946, 0.7946, 0.4111], ["Si", 0.689, 0.8985, 0.3947], ["Si", 0.6106, 0.2025, 0.3956], ["Si", 0.8816, 0.2918, 0.3951], ["Si", 0.7978, 0.5967, 0.4129], ["Si", 0.0942, 0.7017, 0.3949], ["C", 0.2563, 0.2531, 0.3666], ["C", 0.3467, 0.9545, 0.3714], ["C", 0.4441, 0.6552, 0.3676], ["C", 0.5525, 0.351, 0.3642], ["C", 0.6517, 0.0531, 0.3627], ["C", 0.7479, 0.7428, 0.3678], ["C", 0.8521, 0.4528, 0.3699], ["C", 0.9546, 0.1449, 0.3686], ["C", 0.0416, 0.8535, 0.3644], ["C", 0.1492, 0.5482, 0.3647], ["Si", 0.1049, 0.1986, 0.3338], ["Si", 0.1998, 0.904, 0.3351], ["Si", 0.3013, 0.6031, 0.3329], ["Si", 0.4026, 0.3006, 0.3316], ["Si", 0.4954, 0.9989, 0.3335], ["Si", 0.5973, 0.6992, 0.3346], ["Si", 0.7011, 0.4032, 0.3327], ["Si", 0.8003, 0.0988, 0.3312], ["Si", 0.8936, 0.7961, 0.333], ["Si", 0.9989, 0.4996, 0.3332], ["C", 0.15, 0.05, 0.2992], ["C", 0.45, 0.15, 0.2992], ["C", 0.35, 0.45, 0.2992], ["C", 0.65, 0.55, 0.2992], ["C", 0.55, 0.85, 0.2992], ["C", 0.85, 0.95, 0.2992], ["C", 0.75, 0.25, 0.2992], ["C", 0.05, 0.35, 0.2992], ["C", 0.95, 0.65, 0.2992], ["C", 0.25, 0.75, 0.2992], ["Si", 0.0, 0.0, 0.266], ["Si", 0.3, 0.1, 0.266], ["Si", 0.2, 0.4, 0.266], ["Si", 0.5, 0.5, 0.266], ["Si", 0.4, 0.8, 0.266], ["Si", 0.7, 0.9, 0.266], ["Si", 0.6, 0.2, 0.266], ["Si", 0.9, 0.3, 0.266], ["Si", 0.8, 0.6, 0.266], ["Si", 0.1, 0.7, 0.266], ["C", 0.25, 0.25, 0.2327], ["C", 0.35, 0.95, 0.2327], ["C", 0.45, 0.65, 0.2327], ["C", 0.55, 0.35, 0.2327], ["C", 0.65, 0.05, 0.2327], ["C", 0.75, 0.75, 0.2327], ["C", 0.85, 0.45, 0.2327], ["C", 0.95, 0.15, 0.2327], ["C", 0.05, 0.85, 0.2327], ["C", 0.15, 0.55, 0.2327], ["Si", 0.1, 0.2, 0.1995], ["Si", 0.2, 0.9, 0.1995], ["Si", 0.3, 0.6, 0.1995], ["Si", 0.4, 0.3, 0.1995], ["Si", 0.5, 1.0, 0.1995], ["Si", 0.6, 0.7, 0.1995], ["Si", 0.7, 0.4, 0.1995], ["Si", 0.8, 0.1, 0.1995], ["Si", 0.9, 0.8, 0.1995], ["Si", 1.0, 0.5, 0.1995], ["C", 0.15, 0.05, 0.1662], ["C", 0.45, 0.15, 0.1662], ["C", 0.35, 0.45, 0.1662], ["C", 0.65, 0.55, 0.1662], ["C", 0.55, 0.85, 0.1662], ["C", 0.85, 0.95, 0.1662], ["C", 0.75, 0.25, 0.1662], ["C", 0.05, 0.35, 0.1662], ["C", 0.95, 0.65, 0.1662], ["C", 0.25, 0.75, 0.1662], ["Si", 0.0, 0.0, 0.133], ["Si", 0.3, 0.1, 0.133], ["Si", 0.2, 0.4, 0.133], ["Si", 0.5, 0.5, 0.133], ["Si", 0.4, 0.8, 0.133], ["Si", 0.7, 0.9, 0.133], ["Si", 0.6, 0.2, 0.133], ["Si", 0.9, 0.3, 0.133], ["Si", 0.8, 0.6, 0.133], ["Si", 0.1, 0.7, 0.133], ["C", 0.25, 0.25, 0.0997], ["C", 0.35, 0.95, 0.0997], ["C", 0.45, 0.65, 0.0997], ["C", 0.55, 0.35, 0.0997], ["C", 0.65, 0.05, 0.0997], ["C", 0.75, 0.75, 0.0997], ["C", 0.85, 0.45, 0.0997], ["C", 0.95, 0.15, 0.0997], ["C", 0.05, 0.85, 0.0997], ["C", 0.15, 0.55, 0.0997], ["Si", 0.1016, 0.2052, 0.0675], ["Si", 0.1961, 0.9036, 0.0688], ["Si", 0.2991, 0.602, 0.0653], ["Si", 0.4005, 0.3036, 0.0675], ["Si", 0.4993, 0.9993, 0.0687], ["Si", 0.6012, 0.6984, 0.0655], ["Si", 0.7026, 0.4006, 0.0676], ["Si", 0.7987, 0.097, 0.0679], ["Si", 0.8957, 0.7985, 0.0655], ["Si", 0.0048, 0.502, 0.0651], ["C", 0.1458, 0.0534, 0.0367], ["C", 0.4494, 0.1494, 0.0374], ["C", 0.3602, 0.4543, 0.0308], ["C", 0.6604, 0.5484, 0.0316], ["C", 0.5428, 0.8508, 0.0341], ["C", 0.8383, 0.9471, 0.0322], ["C", 0.7546, 0.2486, 0.0368], ["C", 0.0629, 0.3546, 0.0311], ["C", 0.9507, 0.6508, 0.0301], ["C", 0.2381, 0.7576, 0.0349], ["Si", 0.9926, 0.0124, 0.0048], ["Si", 0.2989, 0.0996, 0.0061], ["Si", 0.2279, 0.3841, 0.9951], ["Si", 0.5237, 0.4803, 0.9976], ["Si", 0.3823, 0.8223, 0.0042], ["Si", 0.6757, 0.9167, 0.998], ["Si", 0.6015, 0.198, 0.007], ["Si", 0.9067, 0.2901, 0.0043], ["Si", 0.8167, 0.5716, 0.9964], ["Si", 0.0876, 0.7345, 0.9988], ["O", 0.8582, 0.4209, 0.978], ["Si", 0.6756, 0.0358, 0.6945], ["Si", 0.6014, 0.5683, 0.6542], ["O", 0.9102, 0.9554, 0.7914], ["O", 0.3125, 0.1129, 0.7574], ["O", 0.1653, 0.6756, 0.5579], ["Si", 0.2748, 0.6276, 0.9399], ["O", 0.0086, 0.8747, 0.5797], ["O", 0.9595, 0.6597, 0.4199], ["O", 0.9809, 0.0445, 0.6444], ["O", 0.3803, 0.7056, 0.9705], ["O", 0.5478, 0.6143, 0.6102], ["O", 0.5173, 0.2676, 0.775], ["Si", 0.3929, 0.0236, 0.5595], ["O", 0.6569, 0.9539, 0.6523], ["O", 0.6724, 0.5448, 0.5386], ["O", 0.4817, 0.1579, 0.423], ["O", 0.6886, 0.4024, 0.8171], ["Si", 0.3416, 0.5172, 0.8081], ["O", 0.4352, 0.4241, 0.8381], ["O", 0.3015, 0.3334, 0.7061], ["Si", 0.8735, 0.8664, 0.5498], ["O", 0.7667, 0.1468, 0.6069], ["Si", 0.7949, 0.3809, 0.7791], ["O", 0.3852, 0.6725, 0.8246], ["O", 0.3567, 0.4503, 0.4218], ["O", 0.4032, 0.7553, 0.4626], ["O", 0.5527, 0.3262, 0.9804], ["O", 0.9507, 0.3161, 0.6447], ["Si", 0.0697, 0.3297, 0.7969], ["O", 0.1182, 0.8162, 0.667], ["O", 0.4982, 0.903, 0.861], ["Si", 0.4778, 0.1159, 0.7581], ["O", 0.2128, 0.5963, 0.7082], ["O", 0.6913, 0.6685, 0.6856], ["O", 0.1203, 0.6609, 0.9557], ["O", 0.2807, 0.9202, 0.5813], ["O", 0.5557, 0.5556, 0.9544], ["O", 0.8915, 0.9816, 0.5144], ["Si", 0.4889, 0.7974, 0.5015], ["O", 0.8195, 0.9489, 0.4218], ["O", 0.1498, 0.9132, 0.513], ["Si", 0.8819, 0.8921, 0.7467], ["O", 0.2526, 0.1374, 0.4461], ["O", 0.8843, 0.7233, 0.7439], ["O", 0.0614, 0.1777, 0.498], ["O", 0.1932, 0.0927, 0.6877], ["O", 0.5392, 0.005, 0.79], ["O", 0.8091, 0.5671, 0.4659], ["Si", 0.307, 0.3379, 0.5459], ["O", 0.3254, 0.1756, 0.5551], ["Si", 0.7527, 0.6435, 0.5049], ["Si", 0.1188, 0.5479, 0.5853], ["Si", 0.8161, 0.6119, 0.7136], ["O", 0.4725, 0.5217, 0.6825], ["O", 0.0989, 0.3563, 0.4337], ["O", 0.6467, 0.069, 0.9797], ["O", 0.5528, 0.8682, 0.4197], ["O", 0.0403, 0.8812, 0.9788], ["O", 0.1776, 0.5772, 0.6316], ["O", 0.734, 0.9348, 0.7295], ["O", 0.7828, 0.1614, 0.6867], ["O", 0.8003, 0.6487, 0.9524], ["Si", 0.5454, 0.3162, 0.8217], ["O", 0.7505, 0.2466, 0.423], ["O", 0.7494, 0.0544, 0.8421], ["O", 0.3866, 0.519, 0.7606], ["Si", 0.172, 0.2577, 0.4695], ["Si", 0.5813, 0.0284, 0.8376], ["O", 0.0987, 0.2637, 0.7519], ["Si", 0.6681, 0.0097, 0.6051], ["Si", 0.1204, 0.6518, 0.6711], ["O", 0.0037, 0.9578, 0.721], ["O", 0.6307, 0.5455, 0.4211], ["Si", 0.4506, 0.7399, 0.8663], ["O", 0.7691, 0.4736, 0.7377], ["O", 0.0524, 0.9836, 0.4435], ["Si", 0.527, 0.5691, 0.5612], ["O", 0.2274, 0.7512, 0.4185], ["O", 0.802, 0.2119, 0.7752], ["O", 0.9493, 0.1506, 0.9794], ["O", 0.1934, 0.4332, 0.812], ["O", 0.9527, 0.5346, 0.5962], ["O", 0.2558, 0.229, 0.9784], ["O", 0.3448, 0.9649, 0.9805], ["Si", 0.2231, 0.2002, 0.7245], ["O", 0.5162, 0.0483, 0.592], ["O", 0.2673, 0.3533, 0.4983], ["Si", 0.0359, 0.0126, 0.4913], ["Si", 0.8713, 0.169, 0.6445], ["O", 0.5329, 0.094, 0.7124], ["Si", 0.8899, 0.4667, 0.6364], ["Si", 0.1554, 0.8434, 0.5577], ["O", 0.4549, 0.9523, 0.5192], ["Si", 0.6452, 0.6804, 0.9351], ["O", 0.6533, 0.7753, 0.4964], ["O", 0.4392, 0.4266, 0.5606], ["O", 0.1769, 0.4015, 0.5716], ["O", 0.5932, 0.6834, 0.8882], ["O", 0.8764, 0.7132, 0.5317], ["O", 0.3228, 0.6914, 0.897], ["Si", 0.0792, 0.9761, 0.6779], ["O", 0.5293, 0.1821, 0.8514], ["O", 0.7273, 0.4581, 0.6444], ["O", 0.7389, 0.8932, 0.5778], ["O", 0.2683, 0.4639, 0.9516], ["Si", 0.3456, 0.4916, 0.7132], ["O", 0.6358, 0.8316, 0.9566], ["O", 0.0056, 0.1973, 0.8245], ["Si", 0.8693, 0.1059, 0.8093], ["O", 0.447, 0.6947, 0.5401], ["O", 0.9425, 0.4361, 0.7944], ["O", 0.9495, 0.5781, 0.6772]]}, "structure_after_r2scan": {"lattice_angstrom": [[8.708, 4.354, 0.0], [-4.354, 8.708, 0.0], [0.0, 0.0, 32.741]], "sites_fractional": [["Si", 0.9701, 0.978, 0.4], ["Si", 0.3296, 0.1135, 0.4002], ["Si", 0.215, 0.4067, 0.3969], ["Si", 0.4972, 0.5007, 0.395], ["Si", 0.3967, 0.7899, 0.4091], ["Si", 0.6882, 0.8974, 0.3936], ["Si", 0.6081, 0.2011, 0.3943], ["Si", 0.8793, 0.2898, 0.3941], ["Si", 0.799, 0.5933, 0.41], ["Si", 0.0948, 0.7022, 0.3943], ["C", 0.2558, 0.2518, 0.3659], ["C", 0.3474, 0.9521, 0.37], ["C", 0.4443, 0.6536, 0.3666], ["C", 0.5519, 0.3503, 0.3635], ["C", 0.6505, 0.0518, 0.3621], ["C", 0.7477, 0.7422, 0.3669], ["C", 0.8523, 0.4507, 0.3688], ["C", 0.9552, 0.144, 0.3683], ["C", 0.0424, 0.8525, 0.3637], ["C", 0.1491, 0.5474, 0.3648], ["Si", 0.1047, 0.1986, 0.3334], ["Si", 0.1999, 0.9033, 0.3345], ["Si", 0.3003, 0.6024, 0.3327], ["Si", 0.4019, 0.3004, 0.3313], ["Si", 0.4952, 0.9987, 0.333], ["Si", 0.5974, 0.6989, 0.3341], ["Si", 0.7007, 0.4023, 0.3324], ["Si", 0.7995, 0.0982, 0.3311], ["Si", 0.8937, 0.7963, 0.3327], ["Si", 0.9995, 0.4992, 0.3331], ["C", 0.15, 0.05, 0.2992], ["C", 0.45, 0.15, 0.2992], ["C", 0.35, 0.45, 0.2992], ["C", 0.65, 0.55, 0.2992], ["C", 0.55, 0.85, 0.2992], ["C", 0.85, 0.95, 0.2992], ["C", 0.75, 0.25, 0.2992], ["C", 0.05, 0.35, 0.2992], ["C", 0.95, 0.65, 0.2992], ["C", 0.25, 0.75, 0.2992], ["Si", 0.0, 0.0, 0.266], ["Si", 0.3, 0.1, 0.266], ["Si", 0.2, 0.4, 0.266], ["Si", 0.5, 0.5, 0.266], ["Si", 0.4, 0.8, 0.266], ["Si", 0.7, 0.9, 0.266], ["Si", 0.6, 0.2, 0.266], ["Si", 0.9, 0.3, 0.266], ["Si", 0.8, 0.6, 0.266], ["Si", 0.1, 0.7, 0.266], ["C", 0.25, 0.25, 0.2327], ["C", 0.35, 0.95, 0.2327], ["C", 0.45, 0.65, 0.2327], ["C", 0.55, 0.35, 0.2327], ["C", 0.65, 0.05, 0.2327], ["C", 0.75, 0.75, 0.2327], ["C", 0.85, 0.45, 0.2327], ["C", 0.95, 0.15, 0.2327], ["C", 0.05, 0.85, 0.2327], ["C", 0.15, 0.55, 0.2327], ["Si", 0.1, 0.2, 0.1995], ["Si", 0.2, 0.9, 0.1995], ["Si", 0.3, 0.6, 0.1995], ["Si", 0.4, 0.3, 0.1995], ["Si", 0.5, 1.0, 0.1995], ["Si", 0.6, 0.7, 0.1995], ["Si", 0.7, 0.4, 0.1995], ["Si", 0.8, 0.1, 0.1995], ["Si", 0.9, 0.8, 0.1995], ["Si", 1.0, 0.5, 0.1995], ["C", 0.15, 0.05, 0.1662], ["C", 0.45, 0.15, 0.1662], ["C", 0.35, 0.45, 0.1662], ["C", 0.65, 0.55, 0.1662], ["C", 0.55, 0.85, 0.1662], ["C", 0.85, 0.95, 0.1662], ["C", 0.75, 0.25, 0.1662], ["C", 0.05, 0.35, 0.1662], ["C", 0.95, 0.65, 0.1662], ["C", 0.25, 0.75, 0.1662], ["Si", 0.0, 0.0, 0.133], ["Si", 0.3, 0.1, 0.133], ["Si", 0.2, 0.4, 0.133], ["Si", 0.5, 0.5, 0.133], ["Si", 0.4, 0.8, 0.133], ["Si", 0.7, 0.9, 0.133], ["Si", 0.6, 0.2, 0.133], ["Si", 0.9, 0.3, 0.133], ["Si", 0.8, 0.6, 0.133], ["Si", 0.1, 0.7, 0.133], ["C", 0.25, 0.25, 0.0997], ["C", 0.35, 0.95, 0.0997], ["C", 0.45, 0.65, 0.0997], ["C", 0.55, 0.35, 0.0997], ["C", 0.65, 0.05, 0.0997], ["C", 0.75, 0.75, 0.0997], ["C", 0.85, 0.45, 0.0997], ["C", 0.95, 0.15, 0.0997], ["C", 0.05, 0.85, 0.0997], ["C", 0.15, 0.55, 0.0997], ["Si", 0.1019, 0.204, 0.0672], ["Si", 0.1964, 0.9024, 0.068], ["Si", 0.2993, 0.6021, 0.0649], ["Si", 0.401, 0.3026, 0.0673], ["Si", 0.4992, 0.9989, 0.068], ["Si", 0.6013, 0.6979, 0.065], ["Si", 0.7031, 0.3994, 0.0673], ["Si", 0.7983, 0.0968, 0.0674], ["Si", 0.896, 0.7987, 0.0651], ["Si", 0.0046, 0.5014, 0.0649], ["C", 0.1459, 0.0528, 0.0359], ["C", 0.4497, 0.1496, 0.0366], ["C", 0.36, 0.4533, 0.0305], ["C", 0.6611, 0.5466, 0.0312], ["C", 0.5426, 0.8496, 0.0324], ["C", 0.8384, 0.9474, 0.0314], ["C", 0.7543, 0.2478, 0.0359], ["C", 0.0626, 0.3532, 0.0309], ["C", 0.9511, 0.6504, 0.0293], ["C", 0.2393, 0.7564, 0.0331], ["Si", 0.9928, 0.012, 0.0037], ["Si", 0.2987, 0.101, 0.0053], ["Si", 0.2264, 0.3829, 0.9952], ["Si", 0.5232, 0.477, 0.9981], ["Si", 0.3815, 0.824, 0.0019], ["Si", 0.6763, 0.9167, 0.9967], ["Si", 0.6015, 0.1971, 0.0056], ["Si", 0.9073, 0.2887, 0.0035], ["Si", 0.8178, 0.5688, 0.996], ["Si", 0.0864, 0.7341, 0.9973], ["O", 0.8616, 0.4193, 0.9766], ["Si", 0.6897, 0.0075, 0.6941], ["Si", 0.615, 0.5338, 0.6534], ["O", 0.9165, 0.9218, 0.7919], ["O", 0.3345, 0.0773, 0.7588], ["O", 0.1687, 0.6594, 0.5572], ["Si", 0.2708, 0.6259, 0.939], ["O", 0.0105, 0.856, 0.5786], ["O", 0.9579, 0.6609, 0.4184], ["O", 0.9984, 0.0118, 0.6461], ["O", 0.3764, 0.7218, 0.9638], ["O", 0.561, 0.5839, 0.6096], ["O", 0.5337, 0.2409, 0.7762], ["Si", 0.4002, 0.0048, 0.5582], ["O", 0.6607, 0.9309, 0.6514], ["O", 0.6791, 0.5237, 0.5362], ["O", 0.4779, 0.1575, 0.4212], ["O", 0.7081, 0.3721, 0.8177], ["Si", 0.3583, 0.4889, 0.8087], ["O", 0.4547, 0.3995, 0.8385], ["O", 0.3224, 0.2957, 0.707], ["Si", 0.8763, 0.8455, 0.5484], ["O", 0.7853, 0.1135, 0.606], ["Si", 0.813, 0.3469, 0.7801], ["O", 0.3995, 0.6462, 0.8229], ["O", 0.3579, 0.4499, 0.4202], ["O", 0.4092, 0.7364, 0.4606], ["O", 0.5543, 0.3259, 0.9785], ["O", 0.9664, 0.2843, 0.6422], ["Si", 0.0886, 0.2944, 0.798], ["O", 0.1327, 0.7828, 0.6683], ["O", 0.4996, 0.8803, 0.8595], ["Si", 0.4996, 0.0876, 0.76], ["O", 0.2289, 0.5559, 0.7068], ["O", 0.707, 0.6318, 0.685], ["O", 0.1164, 0.6627, 0.9531], ["O", 0.286, 0.9031, 0.58], ["O", 0.5474, 0.559, 0.9554], ["O", 0.8923, 0.9644, 0.5139], ["Si", 0.4935, 0.7767, 0.4999], ["O", 0.8191, 0.9485, 0.42], ["O", 0.1509, 0.9, 0.5125], ["Si", 0.8945, 0.8586, 0.7472], ["O", 0.2471, 0.1258, 0.4434], ["O", 0.898, 0.6899, 0.7433], ["O", 0.0609, 0.1651, 0.4964], ["O", 0.2122, 0.0568, 0.6894], ["O", 0.5677, 0.9781, 0.7906], ["O", 0.814, 0.5484, 0.4631], ["Si", 0.3139, 0.3188, 0.5437], ["O", 0.3331, 0.1566, 0.5529], ["Si", 0.7583, 0.6232, 0.5025], ["Si", 0.1261, 0.5286, 0.5839], ["Si", 0.83, 0.5764, 0.7139], ["O", 0.4871, 0.4849, 0.6817], ["O", 0.1023, 0.3509, 0.4333], ["O", 0.6452, 0.0682, 0.9777], ["O", 0.5518, 0.8665, 0.4188], ["O", 0.0384, 0.881, 0.9771], ["O", 0.1884, 0.5521, 0.63], ["O", 0.7514, 0.8996, 0.7265], ["O", 0.7984, 0.1313, 0.6858], ["O", 0.7991, 0.6413, 0.951], ["Si", 0.5634, 0.2893, 0.8232], ["O", 0.7474, 0.2455, 0.4212], ["O", 0.7648, 0.0241, 0.8444], ["O", 0.4027, 0.4882, 0.7607], ["Si", 0.1711, 0.246, 0.4678], ["Si", 0.5962, 0.0001, 0.8395], ["O", 0.1179, 0.2269, 0.7529], ["Si", 0.6756, 0.985, 0.6042], ["Si", 0.1354, 0.618, 0.6713], ["O", 0.02, 0.9237, 0.7229], ["O", 0.6318, 0.5476, 0.419], ["Si", 0.4532, 0.7166, 0.8663], ["O", 0.7861, 0.4371, 0.7377], ["O", 0.0501, 0.9696, 0.4431], ["Si", 0.5359, 0.5479, 0.5599], ["O", 0.2289, 0.7538, 0.4171], ["O", 0.8178, 0.1778, 0.776], ["O", 0.9498, 0.15, 0.9778], ["O", 0.2135, 0.3978, 0.8117], ["O", 0.9612, 0.5098, 0.5958], ["O", 0.2556, 0.2296, 0.9771], ["O", 0.3448, 0.9688, 0.9789], ["Si", 0.2436, 0.1639, 0.7264], ["O", 0.5265, 0.0307, 0.5897], ["O", 0.2737, 0.3349, 0.4963], ["Si", 0.0361, 0.9993, 0.4907], ["Si", 0.8887, 0.1361, 0.644], ["O", 0.5519, 0.0686, 0.7138], ["Si", 0.9033, 0.4349, 0.6356], ["Si", 0.1584, 0.8279, 0.557], ["O", 0.4589, 0.9319, 0.5176], ["Si", 0.6445, 0.6763, 0.936], ["O", 0.6579, 0.7547, 0.4943], ["O", 0.4464, 0.4069, 0.5581], ["O", 0.1829, 0.3839, 0.5686], ["O", 0.5966, 0.667, 0.8881], ["O", 0.8826, 0.694, 0.529], ["O", 0.3182, 0.6687, 0.893], ["Si", 0.0954, 0.9429, 0.68], ["O", 0.5454, 0.1546, 0.8518], ["O", 0.7405, 0.4241, 0.6427], ["O", 0.7399, 0.8663, 0.5762], ["O", 0.2648, 0.4647, 0.9518], ["Si", 0.3634, 0.455, 0.7138], ["O", 0.6414, 0.8318, 0.9542], ["O", 0.022, 0.1619, 0.8247], ["Si", 0.883, 0.0727, 0.8113], ["O", 0.4555, 0.6746, 0.5394], ["O", 0.9625, 0.4012, 0.7935], ["O", 0.9636, 0.543, 0.6771]]}, "definitions": "The barrier for holes is the channel's valence edge less the insulator's, and that for electrons is the insulator's conduction edge less the channel's. By our own rule, the glass's valence edge passes over one filled level for every 20 anions, which in oxides usually puts it 0.2 to 0.7 eV under the highest, and with nitrogen can put it further. Its conduction edge passes over up to as many empty levels that are spread over fewer than ten atoms.", "run_times": ["r²SCAN and HSE06 on the channel's crystal in our DFT code (8 atoms): 9 s on 16 vCPUs (AMD EPYC).", "melt, quench and vibrations of the glass with PET-MAD, 6 runs (117 atoms): 2,438 to 2,602 s each on 4 vCPUs (AMD EPYC).", "r²SCAN relaxation of the glass in our DFT code, 6 runs (117 atoms): 114 to 294 s each on 16 vCPUs (AMD EPYC, Intel Xeon).", "levels of the glass in our DFT code, once with HSE06 and twice with dielectric-dependent PBE0, 6 runs (117 atoms): 205 to 374 s each on 16 vCPUs (AMD EPYC, Intel Xeon).", "melt and quench of the insulator on the channel with PET-MAD, 10 runs (243 atoms): 647 to 1,453 s each on 16 vCPUs (AMD EPYC, Intel Xeon).", "r²SCAN relaxation of the stack in our DFT code, 10 runs (243 atoms): 64 to 118 s each on 16 vCPUs (AMD EPYC, Intel Xeon)."]}